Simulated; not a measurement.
{"formula": "BaAgVTe3", "space_group": "P2_1/m", "property": "band gap", "method": {"name": "HSE06, without phonons or spin–orbit coupling", "program": "dft", "known_error": "In our tests on 44 magnetic insulators of 3d metals, HSE06 missed the measured gap, mostly an edge of absorption, by 0.7 eV on average, and was usually too wide."}, "notes": ["The least direct gap is taken within one spin.", "Spin–orbit coupling, which is left out, may narrow or close this gap.", "In our tests on 257 tellurides, it took 0.2 eV off the gap in the median, and up to 0.6.", "HSE06's band edges were sought on its k-mesh, at points where the ground state's bands lie at or near their edges, and where its own levels pointed to a narrower gap. So a place that symmetry doesn't fix is usually taken from those bands, and is only rough.", "HSE06 can open a false gap in a magnetic chalcogenide, pnictide or intermetallic compound of V, Cr, Fe, Co or Ni that is really a metal, or make a real gap far too wide: in one of our tests three times the measured one.", "HSE06 with spin–orbit coupling isn't set up here for magnets.", "Coordinates of k are in the reciprocal axes of the conventional cell.", "The remaining notes are on the crystal's structure and ground state.", "r²SCAN+rVV10 can give a metal moments that are too large, or that the real one lacks, and can choose the wrong order."], "caution": "The crystal's structure or ground state is in some doubt; see the notes after the results.", "structure": {"cell": {"a": 8.356, "b": 4.368, "c": 9.967, "beta": 107.31}, "sites": [["Ag", "2e", 0.0782, 0.25, 0.0889], ["Ba", "2e", 0.2344, 0.25, 0.7666], ["V", "2e", 0.6907, 0.25, 0.6533], ["Te", "2e", 0.0997, 0.25, 0.3726], ["Te", "2e", 0.5346, 0.25, 0.3676], ["Te", "2e", 0.7199, 0.25, 0.9443]], "relaxed_in": "r²SCAN+rVV10", "starting_structure": "a calculated one from the Open Quantum Materials Database"}, "values": {"band_gap_eV": 0.53, "gap_type": "indirect", "valence_top_at": "Γ", "conduction_bottom_at": "near k = (0, 0.3, 0.5)", "least_direct_gap_eV": 0.75, "least_direct_gap_at": "near k = (0.07, 0, 0.34)", "band_gap_with_spin_orbit_eV": null}, "ground_state": {"method": "r²SCAN+rVV10", "program": "dft", "energy_above_hull_meV_per_atom": 51, "band_gap_eV": 0.0, "band_gap_with_spin_orbit_eV": 0.0, "magnetic_order": "ferromagnetic", "kind_of_order_is_decided_in_this_method": false}, "notes_on_the_results": {"notes": ["Both edges belong to the majority spin.", "The structure was relaxed as a metal's, since r²SCAN+rVV10 leaves it no gap.", "The remaining notes are on the crystal's structure and ground state.", "The magnetic order is undecided, since the lowest states are too close to rank with confidence.", "Spin–orbit coupling takes the ground state's density of states at the Fermi level from 0.34 to 0.40 per eV per atom."]}, "run_times": {"this_property": ["HSE06 single point with band energies, 2 runs (12 atoms, 50 k-points, spin-polarised): 2.3 min (bands at 9 k-points) and 2.3 min (bands at 13 k-points) on 16 vCPUs (AMD EPYC).", "HSE06 single point with band energies (12 atoms, 50 k-points, bands at 13 k-points, spin-polarised): 78 s on 32 vCPUs (AMD EPYC).", "PBEsol+U single point, 2 runs (12 atoms, 12 k-points, spin-polarised): 8 to 14 s each on 4 vCPUs (AMD EPYC).", "PBEsol+U search for the lowest filling of the orbitals (12 atoms, 12 k-points, spin-polarised, light settings): 15 s on 4 vCPUs (AMD EPYC).", "Together these used 2.0 vCPU-hours."]}}